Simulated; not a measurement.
{"formula": "CsV2OS2", "space_group": "P4/mmm", "property": "orbital make-up of the electronic states", "method": {"name": "r²SCAN, with Löwdin's projections of the states", "program": "our DFT code", "known_error": "In our tests on 61 crystals, our DFT code and VASP agreed within 0.05 eV on a centre and 1 point on a share nine times in ten, but another choice of orbitals often changes a share by 10 to 60% of itself, and typically moves a centre by 0.1 eV, or by 0.3 for an early metal's d and 0.7 for a metal's p."}, "notes": ["Our DFT code projects the states on free atoms' orbitals, made orthogonal by Löwdin's method, and our own script averages over energy, so counts and shares are approximate.", "A shell's centre is the mean energy of the middle 80% of its filled states, over all its element's atoms, and its marks are the means around their 10% and 90% points. Its count includes its share of the bonds, so a formally empty shell has one too.", "What a shell has below the lowest energy that is counted, as in the 2s bands of N, O and F, is left out, so its count can be short.", "Energies are from the Fermi level, and states are counted down to −12 eV, or −17 for Cs 5p. A shell may have gaps between its marks, so its centre is a mean and needn't be a level. Weight in a distant band can pull a mark far out, and the centre too.", "Densities of states are of both spins, and are converged to about 5%, except beside narrow peaks and in dips. Those at the Fermi level are averaged over about 0.1 eV, so beside a steep edge they take in its tail.", "The empty d shell of Cs isn't projected on, though those of Ca, Sr and Ba are. So the other atoms' figures take in part of that weight, and can read up to about a fifth higher than they would beside one of those three.", "The rest of the states lies in shells that aren't named, such as most elements' outer s, or in no orbital, as between the atoms. Most metals' empty p shells aren't projected on, so their neighbours' counts and shares take in part of that weight.", "These states are calculated without spin–orbit coupling, which would split Cs 5p.", "The remaining notes are on the crystal's structure and ground state.", "Without a U, r²SCAN can turn an insulating sulfide or selenide with moments into a metal, as r²SCAN did GaV₄S₈ in our tests, though most such metals had no gap in HSE06 either.", "r²SCAN can give a metal moments that are too large, or that the real one lacks, and can choose the wrong order.", "r²SCAN's large moments on V made several metals' volumes over 5% too large in our tests."], "values": {"filled_shells": {"Cs 5p": {"electrons_per_atom": 6.0, "centre_eV": -9.54, "lower_mark_eV": -10.0, "upper_mark_eV": -8.9}, "V 3d": {"electrons_per_atom": 3.5, "centre_eV": -2.15, "lower_mark_eV": -5.9, "upper_mark_eV": -0.4}, "O 2p": {"electrons_per_atom": 5.0, "centre_eV": -5.97, "lower_mark_eV": -7.3, "upper_mark_eV": -3.6}, "S 3p": {"electrons_per_atom": 4.9, "centre_eV": -3.74, "lower_mark_eV": -5.3, "upper_mark_eV": -2.2}}, "states_at_the_fermi_level_per_eV_per_atom": 0.22, "mean_states_per_eV_per_atom_in_ranges_from_the_fermi_level": {"−1.5 to 0 eV": 0.53, "−0.3 to 0 eV": 0.33, "0 to 0.3 eV": 0.2, "0 to 1.5 eV": 0.18}, "shares_at_the_fermi_level_percent": {"V 3d": 84, "O 2p": 11, "S 3p": 4, "the rest": 2}, "states_at_the_fermi_level_per_eV_per_atom_of_its_element": {"V 3d": 0.56, "O 2p": 0.15, "S 3p": 0.024}}, "structure": {"cell": {"a": 3.968, "c": 7.579}, "sites": [["Cs", "1a", 0, 0, 0], ["V", "2e", 0, 0.5, 0.5], ["O", "1b", 0, 0, 0.5], ["S", "2h", 0.5, 0.5, 0.2911]], "relaxed_in": "r²SCAN", "starting_structure": "a calculated one from the Materials Project"}, "ground_state": {"method": "r²SCAN", "program": "our DFT code", "energy_above_hull_meV_per_atom": 0, "magnetic_order": "antiferromagnetic"}, "notes_on_the_results": {"notes": ["Within 1.5 eV of the Fermi level the density of states, per eV and atom and averaged over about 0.1 eV, is highest (0.89) at −1.15 eV. It stays above half of that from −1.33 to −0.38 eV. Unaveraged, it is under 0.002, as in a gap or a very light band, from about +0.64 to +1.09 eV."]}, "run_times": {"this_property": ["Our DFT code, r²SCAN single point with density of states (12 atoms, 243 k-points, 1,445-point k-mesh for the density of states, spin-polarised): 19 s on 16 vCPUs (AMD EPYC)."]}}